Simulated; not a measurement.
{"material": "amorphous Bi₅₀Ta₅₀ oxide", "nominal_atomic_percent": {"Bi": 16.67, "O": 66.67, "Ta": 16.67}, "how_its_cells_were_made": "The learned potential PET-MAD-S 1.6 cooled 6 melts of about 102 atoms (starting temperature 4300 to 4500 K) at 96 to 99 K/ps, with its pressure corrected to DFT's, to 45% of their starting temperature, and then to 300 K in a few ps. VASP, in r²SCAN+rVV10 without spin, then relaxed each glass's atoms and volume at 0 K. Springs kept the hot anions from pairing. So fast a quench leaves more disorder than a real glass has, and the composition may really crystallise or unmix.", "cell": "Number 1 of 6. One cell's values scatter about the glass's.", "atoms_in_the_cell": {"Bi": 17, "O": 68, "Ta": 17}, "structure": {"method": "A learned potential's quench, last relaxed in r²SCAN+rVV10 by our DFT code.", "cubic_cell_side_angstrom": 11.439, "positions_angstrom": {"Bi": [[10.02, 9.27, 7.5], [11.08, 0.63, 5.2], [5.08, 10.25, 4.8], [6.41, 4.37, 8.01], [11.04, 6.4, 4.69], [6.89, 3.28, 0.3], [4.33, 7.77, 11.01], [2.06, 6.89, 8.35], [7.56, 0.58, 6.73], [8.25, 0.58, 3.01], [10.87, 5.09, 0.44], [8.3, 8.29, 1.83], [1.65, 1.23, 1.58], [3.16, 6.66, 4.97], [9.98, 10.95, 11.13], [0.83, 0.44, 9.07], [5.78, 3.48, 4.29]], "O": [[3.08, 9.28, 4.23], [6.86, 5.22, 10.12], [10.13, 11.03, 3.41], [6.59, 6.77, 7.27], [8.59, 10.18, 8.79], [2.49, 2.77, 10.17], [4.11, 5.41, 1.16], [11.03, 5.1, 2.88], [10.11, 1.24, 9.45], [6.06, 9.91, 8.06], [1.44, 10.65, 2.29], [2.98, 5.81, 10.17], [6.88, 4.9, 5.57], [1.56, 4.12, 0.8], [3.94, 6.69, 6.98], [7.5, 2.64, 9.02], [9.03, 6.48, 0.47], [11.11, 3.73, 8.14], [9.82, 3.21, 1.32], [9.64, 4.26, 10.07], [3.89, 9.49, 6.66], [8.55, 8.33, 6.05], [5.43, 9.65, 11.13], [9.06, 5.87, 5.33], [10.06, 8.08, 3.49], [4.78, 5.39, 3.91], [5.82, 8.34, 5.6], [8.14, 8.83, 11.0], [6.53, 7.09, 0.8], [7.18, 2.57, 5.91], [1.27, 8.13, 2.72], [6.93, 0.1, 10.68], [6.33, 7.88, 9.49], [11.23, 10.13, 9.69], [4.23, 0.62, 11.14], [2.2, 4.81, 7.85], [9.48, 1.96, 4.43], [9.66, 11.01, 6.39], [7.34, 11.29, 4.71], [10.38, 9.43, 1.23], [0.96, 10.53, 7.32], [3.83, 8.26, 8.97], [4.12, 3.02, 5.53], [5.25, 0.53, 6.24], [2.69, 8.89, 0.37], [10.78, 3.96, 5.34], [4.29, 7.78, 2.35], [0.1, 6.17, 9.88], [7.09, 10.38, 1.92], [0.31, 2.02, 3.03], [8.66, 4.56, 7.58], [0.5, 9.94, 4.76], [9.41, 2.21, 6.91], [1.73, 2.32, 6.7], [6.44, 4.56, 1.91], [8.97, 6.94, 9.03], [6.95, 7.03, 3.54], [1.72, 5.07, 5.19], [8.54, 3.97, 3.69], [1.65, 7.94, 6.2], [4.23, 10.66, 2.09], [2.8, 0.21, 5.5], [6.14, 1.54, 1.51], [3.19, 0.67, 8.43], [0.39, 0.67, 0.05], [4.86, 3.34, 10.89], [11.29, 6.07, 7.11], [4.81, 2.54, 8.12]], "Ta": [[7.41, 6.99, 5.51], [5.63, 11.23, 0.89], [5.21, 8.19, 7.6], [10.32, 3.36, 3.1], [7.74, 6.84, 10.51], [3.14, 4.42, 11.33], [2.08, 9.79, 5.95], [9.37, 2.77, 8.75], [11.27, 9.42, 2.93], [4.0, 1.84, 9.73], [6.97, 9.88, 9.77], [3.68, 1.54, 6.6], [8.76, 3.77, 5.62], [1.02, 4.04, 6.68], [10.3, 5.6, 8.64], [5.55, 6.22, 2.31], [2.87, 9.17, 2.21]]}}, "density": {"method": "The volume that VASP's r²SCAN+rVV10 gave after the learned potential's quench.", "known_error": "It was 4% from the measured density (root mean square) in 45 oxide glasses and dense films.", "g_per_cm3": 8.56}, "thermal_conductivity": {"method": "Calculated by the harmonic theory of Allen and Feldman, in r²SCAN+rVV10 without spin, by our plane-wave PAW DFT code. That relaxed the cell's atoms again at its volume, to 0.003 eV/Å, and found its force constants by perturbation theory, at 500 eV and Γ. They were interpolated to 4×4×4 wavevectors, with the long-ranged forces of the Born charges. A mode's diffusivity sums its couplings to the others by the heat flux, and we gave that sum's delta function a Gaussian's standard deviation of 0.94 meV, which is four spacings of the lower half of the modes. The modes have Bose–Einstein statistics, and the structure is frozen at every temperature. Anharmonicity, the long free paths of sound waves, any electrons' heat and a film's interfaces are left out.", "known_error": "It usually reads low, and it failed its check on films. For about 55 bulk oxide glasses at room temperature, it gave a median 0.8 of the measured value, and 0.65 to 1.1 for eight in ten. About a quarter of those were measured as diffusivities, which we multiplied by our own heat capacities. For 19 oxide and nitride films the median was 0.8 too, but that range was 0.5 to 1.6, and it predicted the changes between one laboratory's films no better than assuming none. In–Zn and In–Ga–Zn oxides read 0.45 to 0.75, and no oxide of Hf or Zr could be checked. Other temperatures are nearly unchecked, and the cold values can be much lower still, as Si₃N₄'s was at 100 K.", "at_300_k_w_per_m_k": 0.606, "along_x_y_and_z_at_300_k_w_per_m_k": [0.618, 0.577, 0.624], "by_temperature_w_per_m_k": {"100 K": 0.299, "150 K": 0.414, "200 K": 0.5, "250 K": 0.562, "300 K": 0.606, "400 K": 0.662, "500 K": 0.693, "600 K": 0.711}}, "dielectric_response": {"method": "Perturbation theory in r²SCAN+rVV10 by our DFT code, on a shifted 2×2×2 mesh, with the ions' part from the harmonic modes at Γ. One soft mode can dominate that part in a cell.", "known_error": "These weren't themselves checked against measurements. In 356 oxide cells both constants were a median 2% above those of a method in VASP, whose static constant erred by about 25% against measured oxides. That one was 1.6 to 1.8 times too high for five of nine films with much La or Zr, and only 0.4 to 0.6 of the four highest measured constants, those of Nb₂O₅, SrTa₂O₆, LaLuO₃ and a bismuth borate.", "electronic_dielectric_constant": 4.97, "static_dielectric_constant": 33.8, "mean_born_charges_e": {"Bi": 4.46, "O": -2.67, "Ta": 6.22}}, "run_times": ["r²SCAN+rVV10 relaxation, perturbation theory with a field and Allen–Feldman sums in our DFT code (102 atoms): 757 s on 16 vCPUs (AMD EPYC)."]}